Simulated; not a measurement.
{"formula": "CuC10O2N2H8S2", "space_group": "P-1", "property": "band gap", "method": {"name": "HSE06, without phonons or spin–orbit coupling", "program": "dft", "known_error": "In our tests on nine magnetic oxides of copper, HSE06's gap was always wider than the measured one, by 1.4 eV on average."}, "notes": ["The least direct gap is taken within one spin.", "Excitations within a partly filled d shell can absorb light far below this gap.", "Coordinates of k are in the reciprocal axes of the conventional cell.", "The remaining notes are on the crystal's structure and ground state.", "r²SCAN+rVV10 can choose the wrong magnetic order, or give one to a crystal that really has none."], "caution": "The crystal's structure or ground state is in some doubt; see the notes after the results.", "values": {"band_gap_eV": 2.81, "gap_type": "between opposite spins", "valence_top_at": "zone-boundary point k = (0, 0, 0.5)", "conduction_bottom_at": "zone-boundary point k = (0.5, 0, 0)", "least_direct_gap_eV": 2.86, "least_direct_gap_at": "zone-boundary point k = (0.5, 0, 0)", "sizes_of_the_largest_moments_within_atomic_spheres_μB": {"Cu": 0.64}}, "structure": {"cell": {"a": 4.015, "b": 7.508, "c": 8.86, "alpha": 82.53, "beta": 87.98, "gamma": 86.46}, "sites": [["N", "2i", 0.3053, 0.7283, 0.8452], ["H", "2i", 0.0872, 0.3619, 0.4821], ["H", "2i", 0.2518, 0.0508, 0.4365], ["H", "2i", 0.2746, 0.4557, 0.9035], ["H", "2i", 0.3207, 0.6205, 0.3033], ["Cu", "1a", 0, 0, 0], ["C", "2i", 0.2588, 0.3384, 0.3888], ["C", "2i", 0.3503, 0.1643, 0.3649], ["C", "2i", 0.394, 0.5562, 0.8244], ["C", "2i", 0.3867, 0.481, 0.2916], ["C", "2i", 0.4273, 0.8723, 0.754], ["O", "2i", 0.0879, 0.7542, 0.9587], ["S", "2i", 0.3007, 0.0854, 0.7893]], "relaxed_in": "r²SCAN+rVV10", "starting_structure": "a measured one from the Crystallography Open Database"}, "ground_state": {"method": "r²SCAN+rVV10", "program": "dft", "energy_above_hull_meV_per_atom": 350, "band_gap_eV": 1.24, "magnetic_order": "ferromagnetic", "kind_of_order_is_decided_in_this_method": false}, "notes_on_the_results": {"notes": ["The valence top is in the majority spin, and the conduction bottom in the other.", "The remaining notes are on the crystal's structure and ground state.", "The magnetic order is undecided, since the lowest states are too close to rank with confidence.", "The gap depends on the order: in r²SCAN+rVV10 and on the same k-points, another state, with opposed spins and no net moment, has a gap that is 0.07 eV wider."]}, "run_times": {"this_property": ["HSE06 single point with band energies (25 atoms, 30 k-points, bands at 8 k-points, spin-polarised): 39 s on 16 vCPUs (AMD EPYC)."]}}